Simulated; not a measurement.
{"material": "amorphous Si₀.₈Ti₀.₂O₂ on 4H-SiC", "family": "amorphous insulators on GaN and silicon carbide", "design": {"channel": "4H-SiC", "host": "Si", "guest": "Ti", "share": 0.2, "nitrogen": 0}, "what": "one periodic stack of amorphous Si₀.₈Ti₀.₂O₂ and 4H-SiC(0001), with two interfaces", "formula": "Ti7C120H24O82Si148", "method": "Quenched from the melt with the learned potential PET-MAD, and partly relaxed in r²SCAN with the channel's inner planes held. The barriers use this stack's line-up, HSE06 edges for the channel, and dielectric-dependent PBE0 edges for the vibrating glass. The channel is two mirrored halves, whose backs are capped with hydrogen and face each other across a gap.", "check_against_measurements": {"summary": "Barriers for holes were compared with 18 photoemission values from three groups, mostly of simple oxides on GaN. A change of insulator within one group's values was 0.63 eV off, against 1.03 eV for predicting no change, but among the metal oxides alone it was hardly better than predicting no change. Barriers for electrons failed the same check (1.6 eV off, no better than no change), and oxynitrides, the interface's own dipole and the other properties are unchecked.", "properties": {"barrier for holes": {"bar": "missed, with an error in a change of 0.63 eV, where 0.5 was allowed and predicting no change gives 1.03", "least_change_taken_as_resolved": "0.65 eV"}}, "failed": {"barrier for electrons": "an error in a change of 1.63 eV, against a bar of 0.50 and 1.60 for predicting no change"}}, "known_limit": "Against 12 measured cases on GaN and SiC, ten of this method's conduction edges were within about 0.8 eV, as often high as low. MgO's was about 3 eV too low, and that of an oxide of Al and Ti 1.5 eV too high. So a change in the barrier for electrons between insulators was no better than predicting none.", "caveats": ["By our own rule, a cell is partly crystallised if its cations' strongest Bragg peak is over half a perfect crystal's. Glassy ones have 0.15 to 0.4 of it, and some lie between.", "The hybrid's gaps of these glasses can miss those of real films by about 2 eV either way. Silica's is 9.9 eV against a measured 8.9 (Afanas'ev and Stesmans, 2000), and MgO's barriers on GaN are 2.3 eV for holes and 0.1 for electrons, against a measured 1.2 and 2.8 (Supardan and colleagues, 2019)."], "against_photoemission": "This very pair wasn't compared. In the check's SiO₂ on 4H-SiC, the insulator's conduction edge over the channel's valence edge is 0.13 eV above one group's measured value, and the barrier for holes is 0.88 eV above one group's measured value. This design may miss by another amount.", "quench_ps": 13.8, "partly_crystallised": false, "strongest_bragg_peak_of_the_cations": 0.233, "barriers_ev": {"electrons": 0.287, "holes": 4.336}, "r2scan_gap_at_one_k_point_ev": 0.958, "largest_force_left_ev_angstrom": 0.031, "structure_from_learned_potential": {"lattice_angstrom": [[9.228, 5.328, 0.0], [-9.228, 5.328, 0.0], [0.0, 0.0, 46.338]], "sites_fractional": [["Si", 0.9994, 0.4986, 0.5909], ["Si", 0.1631, 0.8359, 0.5895], ["Si", 0.9962, 0.9984, 0.5889], ["Si", 0.1712, 0.3347, 0.5919], ["Si", 0.3272, 0.6735, 0.5931], ["Si", 0.3331, 0.1684, 0.5898], ["Si", 0.5043, 0.5088, 0.5928], ["Si", 0.6636, 0.833, 0.5922], ["Si", 0.4992, 0.0053, 0.5911], ["Si", 0.6627, 0.3328, 0.5916], ["Si", 0.8349, 0.6693, 0.5897], ["Si", 0.833, 0.1696, 0.5914], ["C", 0.1628, 0.6677, 0.5776], ["C", 0.3322, 0.0011, 0.5769], ["C", 0.1659, 0.1673, 0.5776], ["C", 0.3348, 0.5067, 0.5797], ["C", 0.4977, 0.836, 0.5791], ["C", 0.4996, 0.3391, 0.578], ["C", 0.6679, 0.6701, 0.5775], ["C", 0.829, 0.0009, 0.5783], ["C", 0.6669, 0.1694, 0.5775], ["C", 0.8311, 0.4986, 0.5785], ["C", 0.9983, 0.8341, 0.5752], ["C", 0.0028, 0.3334, 0.5779], ["Si", 0.1661, 0.6666, 0.537], ["Si", 0.3332, 0.0, 0.5366], ["Si", 0.1667, 0.167, 0.5368], ["Si", 0.3337, 0.5016, 0.5379], ["Si", 0.4994, 0.8336, 0.5376], ["Si", 0.5003, 0.335, 0.5372], ["Si", 0.6667, 0.6673, 0.537], ["Si", 0.8318, 0.9998, 0.5372], ["Si", 0.6667, 0.1671, 0.537], ["Si", 0.8326, 0.4993, 0.5372], ["Si", 0.9997, 0.8333, 0.5358], ["Si", 0.0007, 0.3332, 0.5372], ["C", 0.1667, 0.5, 0.5236], ["C", 0.3333, 0.8333, 0.5236], ["C", 0.1667, 1.0, 0.5236], ["C", 0.3333, 0.3333, 0.5236], ["C", 0.5, 0.6667, 0.5236], ["C", 0.5, 0.1667, 0.5236], ["C", 0.6667, 0.5, 0.5236], ["C", 0.8333, 0.8333, 0.5236], ["C", 0.6667, 1.0, 0.5236], ["C", 0.8333, 0.3333, 0.5236], ["C", 0.0, 0.6667, 0.5236], ["C", 0.0, 0.1667, 0.5236], ["Si", 0.1667, 0.5, 0.4827], ["Si", 0.3333, 0.8333, 0.4827], ["Si", 0.1667, 1.0, 0.4827], ["Si", 0.3333, 0.3333, 0.4827], ["Si", 0.5, 0.6667, 0.4827], ["Si", 0.5, 0.1667, 0.4827], ["Si", 0.6667, 0.5, 0.4827], ["Si", 0.8333, 0.8333, 0.4827], ["Si", 0.6667, 1.0, 0.4827], ["Si", 0.8333, 0.3333, 0.4827], ["Si", 0.0, 0.6667, 0.4827], ["Si", 0.0, 0.1667, 0.4827], ["C", 0.1667, 0.6667, 0.4691], ["C", 0.3333, 0.0, 0.4691], ["C", 0.1667, 0.1667, 0.4691], ["C", 0.3333, 0.5, 0.4691], ["C", 0.5, 0.8333, 0.4691], ["C", 0.5, 0.3333, 0.4691], ["C", 0.6667, 0.6667, 0.4691], ["C", 0.8333, 0.0, 0.4691], ["C", 0.6667, 0.1667, 0.4691], ["C", 0.8333, 0.5, 0.4691], ["C", 0.0, 0.8333, 0.4691], ["C", 0.0, 0.3333, 0.4691], ["Si", 0.1667, 0.6667, 0.4284], ["Si", 0.3333, 0.0, 0.4284], ["Si", 0.1667, 0.1667, 0.4284], ["Si", 0.3333, 0.5, 0.4284], ["Si", 0.5, 0.8333, 0.4284], ["Si", 0.5, 0.3333, 0.4284], ["Si", 0.6667, 0.6667, 0.4284], ["Si", 0.8333, 0.0, 0.4284], ["Si", 0.6667, 0.1667, 0.4284], ["Si", 0.8333, 0.5, 0.4284], ["Si", 0.0, 0.8333, 0.4284], ["Si", 0.0, 0.3333, 0.4284], ["C", 1.0, 0.5, 0.4149], ["C", 0.1667, 0.8333, 0.4149], ["C", 0.0, 0.0, 0.4149], ["C", 0.1667, 0.3333, 0.4149], ["C", 0.3333, 0.6667, 0.4149], ["C", 0.3333, 0.1667, 0.4149], ["C", 0.5, 0.5, 0.4149], ["C", 0.6667, 0.8333, 0.4149], ["C", 0.5, 1.0, 0.4149], ["C", 0.6667, 0.3333, 0.4149], ["C", 0.8333, 0.6667, 0.4149], ["C", 0.8333, 0.1667, 0.4149], ["Si", 1.0, 0.5, 0.374], ["Si", 0.1667, 0.8333, 0.374], ["Si", 0.0, 0.0, 0.374], ["Si", 0.1667, 0.3333, 0.374], ["Si", 0.3333, 0.6667, 0.374], ["Si", 0.3333, 0.1667, 0.374], ["Si", 0.5, 0.5, 0.374], ["Si", 0.6667, 0.8333, 0.374], ["Si", 0.5, 1.0, 0.374], ["Si", 0.6667, 0.3333, 0.374], ["Si", 0.8333, 0.6667, 0.374], ["Si", 0.8333, 0.1667, 0.374], ["C", 0.1667, 0.6667, 0.3604], ["C", 0.3333, 0.0, 0.3604], ["C", 0.1667, 0.1667, 0.3604], ["C", 0.3333, 0.5, 0.3604], ["C", 0.5, 0.8333, 0.3604], ["C", 0.5, 0.3333, 0.3604], ["C", 0.6667, 0.6667, 0.3604], ["C", 0.8333, 0.0, 0.3604], ["C", 0.6667, 0.1667, 0.3604], ["C", 0.8333, 0.5, 0.3604], ["C", 0.0, 0.8333, 0.3604], ["C", 0.0, 0.3333, 0.3604], ["H", 0.1667, 0.6667, 0.3373], ["H", 0.3333, 0.0, 0.3373], ["H", 0.1667, 0.1667, 0.3373], ["H", 0.3333, 0.5, 0.3373], ["H", 0.5, 0.8333, 0.3373], ["H", 0.5, 0.3333, 0.3373], ["H", 0.6667, 0.6667, 0.3373], ["H", 0.8333, 0.0, 0.3373], ["H", 0.6667, 0.1667, 0.3373], ["H", 0.8333, 0.5, 0.3373], ["H", 0.0, 0.8333, 0.3373], ["H", 0.0, 0.3333, 0.3373], ["Si", 0.9972, 0.5037, 0.0003], ["Si", 0.1618, 0.8381, 0.9999], ["Si", 0.9939, 0.999, 0.0016], ["Si", 0.169, 0.3351, 0.0016], ["Si", 0.3275, 0.6649, 0.0011], ["Si", 0.3332, 0.169, 0.9994], ["Si", 0.5021, 0.5091, 0.998], ["Si", 0.6643, 0.8336, 0.0011], ["Si", 0.4922, 0.9895, 0.9964], ["Si", 0.6682, 0.3392, 0.9969], ["Si", 0.827, 0.6668, 0.9989], ["Si", 0.8327, 0.1642, 0.9975], ["C", 0.1632, 0.6702, 0.0137], ["C", 0.3339, 0.0013, 0.0126], ["C", 0.1651, 0.1655, 0.0142], ["C", 0.3341, 0.5026, 0.0141], ["C", 0.4963, 0.8319, 0.0137], ["C", 0.4999, 0.3376, 0.0114], ["C", 0.666, 0.6686, 0.0143], ["C", 0.8302, 0.0013, 0.0143], ["C", 0.6622, 0.1642, 0.0095], ["C", 0.8304, 0.502, 0.0135], ["C", 0.994, 0.8318, 0.0137], ["C", 0.998, 0.3342, 0.0124], ["Si", 0.1659, 0.6675, 0.0543], ["Si", 0.3342, 0.0004, 0.0537], ["Si", 0.1667, 0.1663, 0.0545], ["Si", 0.3343, 0.5007, 0.0544], ["Si", 0.4994, 0.8336, 0.0542], ["Si", 0.5004, 0.3345, 0.0532], ["Si", 0.6668, 0.6667, 0.0544], ["Si", 0.8328, 0.0005, 0.0545], ["Si", 0.6653, 0.1659, 0.0525], ["Si", 0.8325, 0.5005, 0.054], ["Si", 0.9985, 0.8324, 0.0543], ["Si", 0.999, 0.3331, 0.0538], ["C", 0.1667, 0.5, 0.0678], ["C", 0.3333, 0.8333, 0.0678], ["C", 0.1667, 1.0, 0.0678], ["C", 0.3333, 0.3333, 0.0678], ["C", 0.5, 0.6667, 0.0678], ["C", 0.5, 0.1667, 0.0678], ["C", 0.6667, 0.5, 0.0678], ["C", 0.8333, 0.8333, 0.0678], ["C", 0.6667, 1.0, 0.0678], ["C", 0.8333, 0.3333, 0.0678], ["C", 0.0, 0.6667, 0.0678], ["C", 0.0, 0.1667, 0.0678], ["Si", 0.1667, 0.5, 0.1087], ["Si", 0.3333, 0.8333, 0.1087], ["Si", 0.1667, 1.0, 0.1087], ["Si", 0.3333, 0.3333, 0.1087], ["Si", 0.5, 0.6667, 0.1087], ["Si", 0.5, 0.1667, 0.1087], ["Si", 0.6667, 0.5, 0.1087], ["Si", 0.8333, 0.8333, 0.1087], ["Si", 0.6667, 1.0, 0.1087], ["Si", 0.8333, 0.3333, 0.1087], ["Si", 0.0, 0.6667, 0.1087], ["Si", 0.0, 0.1667, 0.1087], ["C", 0.1667, 0.6667, 0.1223], ["C", 0.3333, 0.0, 0.1223], ["C", 0.1667, 0.1667, 0.1223], ["C", 0.3333, 0.5, 0.1223], ["C", 0.5, 0.8333, 0.1223], ["C", 0.5, 0.3333, 0.1223], ["C", 0.6667, 0.6667, 0.1223], ["C", 0.8333, 0.0, 0.1223], ["C", 0.6667, 0.1667, 0.1223], ["C", 0.8333, 0.5, 0.1223], ["C", 0.0, 0.8333, 0.1223], ["C", 0.0, 0.3333, 0.1223], ["Si", 0.1667, 0.6667, 0.163], ["Si", 0.3333, 0.0, 0.163], ["Si", 0.1667, 0.1667, 0.163], ["Si", 0.3333, 0.5, 0.163], ["Si", 0.5, 0.8333, 0.163], ["Si", 0.5, 0.3333, 0.163], ["Si", 0.6667, 0.6667, 0.163], ["Si", 0.8333, 0.0, 0.163], ["Si", 0.6667, 0.1667, 0.163], ["Si", 0.8333, 0.5, 0.163], ["Si", 0.0, 0.8333, 0.163], ["Si", 0.0, 0.3333, 0.163], ["C", 1.0, 0.5, 0.1765], ["C", 0.1667, 0.8333, 0.1765], ["C", 0.0, 0.0, 0.1765], ["C", 0.1667, 0.3333, 0.1765], ["C", 0.3333, 0.6667, 0.1765], ["C", 0.3333, 0.1667, 0.1765], ["C", 0.5, 0.5, 0.1765], ["C", 0.6667, 0.8333, 0.1765], ["C", 0.5, 1.0, 0.1765], ["C", 0.6667, 0.3333, 0.1765], ["C", 0.8333, 0.6667, 0.1765], ["C", 0.8333, 0.1667, 0.1765], ["Si", 1.0, 0.5, 0.2173], ["Si", 0.1667, 0.8333, 0.2173], ["Si", 0.0, 0.0, 0.2173], ["Si", 0.1667, 0.3333, 0.2173], ["Si", 0.3333, 0.6667, 0.2173], ["Si", 0.3333, 0.1667, 0.2173], ["Si", 0.5, 0.5, 0.2173], ["Si", 0.6667, 0.8333, 0.2173], ["Si", 0.5, 1.0, 0.2173], ["Si", 0.6667, 0.3333, 0.2173], ["Si", 0.8333, 0.6667, 0.2173], ["Si", 0.8333, 0.1667, 0.2173], ["C", 0.1667, 0.6667, 0.231], ["C", 0.3333, 0.0, 0.231], ["C", 0.1667, 0.1667, 0.231], ["C", 0.3333, 0.5, 0.231], ["C", 0.5, 0.8333, 0.231], ["C", 0.5, 0.3333, 0.231], ["C", 0.6667, 0.6667, 0.231], ["C", 0.8333, 0.0, 0.231], ["C", 0.6667, 0.1667, 0.231], ["C", 0.8333, 0.5, 0.231], ["C", 0.0, 0.8333, 0.231], ["C", 0.0, 0.3333, 0.231], ["H", 0.1667, 0.6667, 0.254], ["H", 0.3333, 0.0, 0.254], ["H", 0.1667, 0.1667, 0.254], ["H", 0.3333, 0.5, 0.254], ["H", 0.5, 0.8333, 0.254], ["H", 0.5, 0.3333, 0.254], ["H", 0.6667, 0.6667, 0.254], ["H", 0.8333, 0.0, 0.254], ["H", 0.6667, 0.1667, 0.254], ["H", 0.8333, 0.5, 0.254], ["H", 0.0, 0.8333, 0.254], ["H", 0.0, 0.3333, 0.254], ["O", 0.0016, 0.8505, 0.6707], ["O", 0.1226, 0.8208, 0.8137], ["Si", 0.3176, 0.7056, 0.6631], ["O", 0.644, 0.3068, 0.8249], ["Ti", 0.1586, 0.0209, 0.9461], ["O", 0.4013, 0.8699, 0.6763], ["O", 0.2158, 0.0434, 0.7787], ["Si", 0.9029, 0.3265, 0.7573], ["O", 0.6384, 0.3101, 0.6271], ["O", 0.0674, 0.1426, 0.8085], ["Ti", 0.6687, 0.7012, 0.9402], ["O", 0.3441, 0.3835, 0.6775], ["O", 0.8057, 0.8759, 0.9202], ["O", 0.1912, 0.3308, 0.6269], ["Si", 0.5286, 0.3578, 0.8237], ["O", 0.1601, 0.6206, 0.6795], ["O", 0.4657, 0.1678, 0.6737], ["O", 0.1483, 0.1276, 0.6667], ["O", 0.1416, 0.7909, 0.8701], ["Si", 0.5795, 0.65, 0.8092], ["Si", 0.7342, 0.6413, 0.7032], ["O", 0.5898, 0.6065, 0.9036], ["O", 0.7621, 0.2892, 0.7779], ["O", 0.3265, 0.4246, 0.9166], ["Si", 0.1246, 0.8662, 0.7804], ["O", 0.4339, 0.8338, 0.7831], ["Si", 0.1812, 0.5027, 0.8554], ["O", 0.9767, 0.6705, 0.9163], ["O", 0.807, 0.9499, 0.7626], ["Si", 0.489, 0.1685, 0.6398], ["O", 0.1556, 0.8645, 0.9652], ["O", 0.3074, 0.6934, 0.6276], ["O", 0.8576, 0.1998, 0.7334], ["O", 0.169, 0.3867, 0.8306], ["Si", 0.1911, 0.2919, 0.661], ["O", 0.3782, 0.8878, 0.8363], ["O", 0.2672, 0.7846, 0.9187], ["Si", 0.4274, 0.5828, 0.9027], ["O", 0.5551, 0.7723, 0.8245], ["O", 0.9871, 0.9735, 0.6235], ["Si", 0.2202, 0.1821, 0.7932], ["O", 0.1651, 0.959, 0.9106], ["O", 0.667, 0.8358, 0.9662], ["O", 0.4608, 0.5567, 0.7854], ["Si", 0.1772, 0.3331, 0.9336], ["O", 0.5753, 0.5205, 0.8306], ["Si", 0.0824, 0.9969, 0.6895], ["O", 0.3216, 0.1605, 0.9638], ["O", 0.9668, 0.4728, 0.7384], ["Ti", 0.9297, 0.335, 0.652], ["O", 0.4955, 0.0296, 0.6261], ["Ti", 0.8165, 0.0194, 0.7261], ["O", 0.7319, 0.7146, 0.7929], ["Si", 0.7274, 0.2214, 0.8104], ["O", 0.8834, 0.6366, 0.7033], ["O", 0.8748, 0.246, 0.8258], ["O", 0.0749, 0.3969, 0.9249], ["Ti", 0.8582, 0.5117, 0.9409], ["O", 0.2532, 0.3081, 0.7703], ["O", 0.8434, 0.1481, 0.9627], ["Si", 0.0287, 0.2746, 0.8121], ["O", 0.8564, 0.6875, 0.6249], ["O", 0.6485, 0.8149, 0.6275], ["O", 0.6936, 0.3702, 0.9624], ["Si", 0.2022, 0.7827, 0.8396], ["O", 0.2448, 0.5686, 0.7644], ["O", 0.3515, 0.1713, 0.6248], ["O", 0.2157, 0.9895, 0.7043], ["O", 0.1422, 0.8397, 0.6246], ["Si", 0.3298, 0.4788, 0.7626], ["O", 0.7362, 0.7266, 0.7328], ["Si", 0.3861, 0.1117, 0.705], ["O", 0.7039, 0.7068, 0.6738], ["O", 0.4685, 0.7315, 0.9216], ["O", 0.8371, 0.1813, 0.6268], ["O", 0.0629, 0.3169, 0.6732], ["O", 0.6492, 0.9448, 0.7053], ["O", 0.8287, 0.3855, 0.911], ["O", 0.3112, 0.6619, 0.9661], ["Si", 0.9963, 0.8364, 0.6368], ["O", 0.9978, 0.4822, 0.6259], ["Si", 0.9422, 0.3348, 0.9022], ["O", 0.0987, 0.161, 0.925], ["Si", 0.8123, 0.8003, 0.7637], ["O", 0.3678, 0.2493, 0.8148], ["O", 0.3839, 0.4902, 0.7299], ["Si", 0.3122, 0.7413, 0.7595], ["O", 0.9701, 0.8178, 0.7659], ["O", 0.3894, 0.7726, 0.7284], ["O", 0.8545, 0.3919, 0.6806], ["O", 0.9674, 0.0107, 0.7098], ["Si", 0.4265, 0.4006, 0.7079], ["Si", 0.5795, 0.6765, 0.65], ["O", 0.4661, 0.9436, 0.9609], ["O", 0.6209, 0.0511, 0.8122], ["Si", 0.4832, 0.9093, 0.7075], ["Ti", 0.8861, 0.0562, 0.9325], ["O", 0.4402, 0.6574, 0.6679], ["O", 0.9897, 0.9951, 0.9661], ["O", 0.3876, 0.2456, 0.7213], ["O", 0.3357, 0.5723, 0.8726], ["O", 0.0311, 0.4196, 0.8727], ["O", 0.8662, 0.1593, 0.9014], ["O", 0.4761, 0.0472, 0.7208], ["O", 0.8116, 0.6624, 0.9623], ["O", 0.5253, 0.5355, 0.628], ["Si", 0.496, 0.8836, 0.8152], ["Si", 0.3801, 0.7896, 0.9423], ["O", 0.1956, 0.3434, 0.9675], ["O", 0.5986, 0.4791, 0.7036], ["O", 0.177, 0.6223, 0.8343], ["O", 0.019, 0.3253, 0.7795], ["Ti", 0.9842, 0.5437, 0.7016], ["Si", 0.1311, 0.7944, 0.9054], ["O", 0.9915, 0.5184, 0.9652], ["O", 0.1925, 0.7916, 0.7601], ["O", 0.5239, 0.5449, 0.9636]]}, "structure_after_r2scan": {"lattice_angstrom": [[9.228, 5.328, 0.0], [-9.228, 5.328, 0.0], [0.0, 0.0, 46.338]], "sites_fractional": [["Si", 0.0019, 0.4969, 0.5914], ["Si", 0.1657, 0.8338, 0.5896], ["Si", 0.9981, 0.9962, 0.5895], ["Si", 0.1729, 0.3313, 0.5922], ["Si", 0.3298, 0.67, 0.5932], ["Si", 0.3353, 0.1659, 0.5901], ["Si", 0.5063, 0.5047, 0.5925], ["Si", 0.6655, 0.8294, 0.5926], ["Si", 0.5008, 0.0018, 0.591], ["Si", 0.6646, 0.3304, 0.5916], ["Si", 0.8362, 0.6666, 0.5898], ["Si", 0.8348, 0.167, 0.5917], ["C", 0.1654, 0.6658, 0.5779], ["C", 0.3339, 0.9989, 0.5769], ["C", 0.1674, 0.1647, 0.578], ["C", 0.3361, 0.5033, 0.58], ["C", 0.4999, 0.8332, 0.5794], ["C", 0.5011, 0.3362, 0.5779], ["C", 0.6694, 0.6675, 0.5776], ["C", 0.8308, 0.9984, 0.5788], ["C", 0.6687, 0.1669, 0.5777], ["C", 0.8332, 0.4967, 0.5788], ["C", 0.0001, 0.8323, 0.5755], ["C", 0.0046, 0.3315, 0.5783], ["Si", 0.1664, 0.6662, 0.5371], ["Si", 0.3333, 0.9996, 0.5366], ["Si", 0.1668, 0.1664, 0.537], ["Si", 0.3338, 0.5009, 0.5379], ["Si", 0.4998, 0.8332, 0.5377], ["Si", 0.5005, 0.3344, 0.5371], ["Si", 0.667, 0.6669, 0.537], ["Si", 0.8321, 0.9993, 0.5373], ["Si", 0.6672, 0.1667, 0.5371], ["Si", 0.833, 0.4989, 0.5373], ["Si", 0.9999, 0.833, 0.536], ["Si", 0.001, 0.3328, 0.5373], ["C", 0.1667, 0.5, 0.5236], ["C", 0.3333, 0.8333, 0.5236], ["C", 0.1667, 1.0, 0.5236], ["C", 0.3333, 0.3333, 0.5236], ["C", 0.5, 0.6667, 0.5236], ["C", 0.5, 0.1667, 0.5236], ["C", 0.6667, 0.5, 0.5236], ["C", 0.8333, 0.8333, 0.5236], ["C", 0.6667, 1.0, 0.5236], ["C", 0.8333, 0.3333, 0.5236], ["C", 0.0, 0.6667, 0.5236], ["C", 0.0, 0.1667, 0.5236], ["Si", 0.1667, 0.5, 0.4827], ["Si", 0.3333, 0.8333, 0.4827], ["Si", 0.1667, 1.0, 0.4827], ["Si", 0.3333, 0.3333, 0.4827], ["Si", 0.5, 0.6667, 0.4827], ["Si", 0.5, 0.1667, 0.4827], ["Si", 0.6667, 0.5, 0.4827], ["Si", 0.8333, 0.8333, 0.4827], ["Si", 0.6667, 1.0, 0.4827], ["Si", 0.8333, 0.3333, 0.4827], ["Si", 0.0, 0.6667, 0.4827], ["Si", 0.0, 0.1667, 0.4827], ["C", 0.1667, 0.6667, 0.4691], ["C", 0.3333, 0.0, 0.4691], ["C", 0.1667, 0.1667, 0.4691], ["C", 0.3333, 0.5, 0.4691], ["C", 0.5, 0.8333, 0.4691], ["C", 0.5, 0.3333, 0.4691], ["C", 0.6667, 0.6667, 0.4691], ["C", 0.8333, 0.0, 0.4691], ["C", 0.6667, 0.1667, 0.4691], ["C", 0.8333, 0.5, 0.4691], ["C", 0.0, 0.8333, 0.4691], ["C", 0.0, 0.3333, 0.4691], ["Si", 0.1667, 0.6667, 0.4284], ["Si", 0.3333, 0.0, 0.4284], ["Si", 0.1667, 0.1667, 0.4284], ["Si", 0.3333, 0.5, 0.4284], ["Si", 0.5, 0.8333, 0.4284], ["Si", 0.5, 0.3333, 0.4284], ["Si", 0.6667, 0.6667, 0.4284], ["Si", 0.8333, 0.0, 0.4284], ["Si", 0.6667, 0.1667, 0.4284], ["Si", 0.8333, 0.5, 0.4284], ["Si", 0.0, 0.8333, 0.4284], ["Si", 0.0, 0.3333, 0.4284], ["C", 1.0, 0.5, 0.4149], ["C", 0.1667, 0.8333, 0.4149], ["C", 0.0, 0.0, 0.4149], ["C", 0.1667, 0.3333, 0.4149], ["C", 0.3333, 0.6667, 0.4149], ["C", 0.3333, 0.1667, 0.4149], ["C", 0.5, 0.5, 0.4149], ["C", 0.6667, 0.8333, 0.4149], ["C", 0.5, 1.0, 0.4149], ["C", 0.6667, 0.3333, 0.4149], ["C", 0.8333, 0.6667, 0.4149], ["C", 0.8333, 0.1667, 0.4149], ["Si", 1.0, 0.5, 0.374], ["Si", 0.1667, 0.8333, 0.374], ["Si", 0.0, 0.0, 0.374], ["Si", 0.1667, 0.3333, 0.374], ["Si", 0.3333, 0.6667, 0.374], ["Si", 0.3333, 0.1667, 0.374], ["Si", 0.5, 0.5, 0.374], ["Si", 0.6667, 0.8333, 0.374], ["Si", 0.5, 1.0, 0.374], ["Si", 0.6667, 0.3333, 0.374], ["Si", 0.8333, 0.6667, 0.374], ["Si", 0.8333, 0.1667, 0.374], ["C", 0.1667, 0.6667, 0.3604], ["C", 0.3333, 0.0, 0.3604], ["C", 0.1667, 0.1667, 0.3604], ["C", 0.3333, 0.5, 0.3604], ["C", 0.5, 0.8333, 0.3604], ["C", 0.5, 0.3333, 0.3604], ["C", 0.6667, 0.6667, 0.3604], ["C", 0.8333, 0.0, 0.3604], ["C", 0.6667, 0.1667, 0.3604], ["C", 0.8333, 0.5, 0.3604], ["C", 0.0, 0.8333, 0.3604], ["C", 0.0, 0.3333, 0.3604], ["H", 0.1667, 0.6667, 0.3373], ["H", 0.3333, 0.0, 0.3373], ["H", 0.1667, 0.1667, 0.3373], ["H", 0.3333, 0.5, 0.3373], ["H", 0.5, 0.8333, 0.3373], ["H", 0.5, 0.3333, 0.3373], ["H", 0.6667, 0.6667, 0.3373], ["H", 0.8333, 0.0, 0.3373], ["H", 0.6667, 0.1667, 0.3373], ["H", 0.8333, 0.5, 0.3373], ["H", 0.0, 0.8333, 0.3373], ["H", 0.0, 0.3333, 0.3373], ["Si", 0.9979, 0.502, 0.0007], ["Si", 0.1628, 0.8364, 0.0005], ["Si", 0.9956, 0.9981, 0.002], ["Si", 0.1695, 0.3341, 0.002], ["Si", 0.3282, 0.6636, 0.0017], ["Si", 0.3328, 0.167, 0.9998], ["Si", 0.5024, 0.5075, 0.9987], ["Si", 0.6658, 0.8325, 0.0015], ["Si", 0.4934, 0.9883, 0.997], ["Si", 0.669, 0.3375, 0.9974], ["Si", 0.8288, 0.6656, 0.9996], ["Si", 0.834, 0.1629, 0.998], ["C", 0.1639, 0.6687, 0.0138], ["C", 0.3348, 0.0001, 0.0128], ["C", 0.1657, 0.1648, 0.0144], ["C", 0.3343, 0.5012, 0.0143], ["C", 0.4976, 0.8305, 0.0138], ["C", 0.5003, 0.3359, 0.0114], ["C", 0.667, 0.6675, 0.0145], ["C", 0.8313, 0.0001, 0.0145], ["C", 0.6632, 0.1632, 0.0096], ["C", 0.8313, 0.5005, 0.0138], ["C", 0.9954, 0.8309, 0.014], ["C", 0.9989, 0.3332, 0.0126], ["Si", 0.1658, 0.6672, 0.0544], ["Si", 0.3343, 0.0001, 0.0538], ["Si", 0.1667, 0.1661, 0.0546], ["Si", 0.3344, 0.5006, 0.0546], ["Si", 0.4996, 0.8332, 0.0543], ["Si", 0.5003, 0.334, 0.0533], ["Si", 0.6669, 0.6665, 0.0545], ["Si", 0.833, 0.0002, 0.0546], ["Si", 0.6654, 0.1655, 0.0526], ["Si", 0.8326, 0.5002, 0.0542], ["Si", 0.9986, 0.8321, 0.0545], ["Si", 0.9992, 0.3329, 0.0539], ["C", 0.1667, 0.5, 0.0678], ["C", 0.3333, 0.8333, 0.0678], ["C", 0.1667, 1.0, 0.0678], ["C", 0.3333, 0.3333, 0.0678], ["C", 0.5, 0.6667, 0.0678], ["C", 0.5, 0.1667, 0.0678], ["C", 0.6667, 0.5, 0.0678], ["C", 0.8333, 0.8333, 0.0678], ["C", 0.6667, 1.0, 0.0678], ["C", 0.8333, 0.3333, 0.0678], ["C", 0.0, 0.6667, 0.0678], ["C", 0.0, 0.1667, 0.0678], ["Si", 0.1667, 0.5, 0.1087], ["Si", 0.3333, 0.8333, 0.1087], ["Si", 0.1667, 1.0, 0.1087], ["Si", 0.3333, 0.3333, 0.1087], ["Si", 0.5, 0.6667, 0.1087], ["Si", 0.5, 0.1667, 0.1087], ["Si", 0.6667, 0.5, 0.1087], ["Si", 0.8333, 0.8333, 0.1087], ["Si", 0.6667, 1.0, 0.1087], ["Si", 0.8333, 0.3333, 0.1087], ["Si", 0.0, 0.6667, 0.1087], ["Si", 0.0, 0.1667, 0.1087], ["C", 0.1667, 0.6667, 0.1223], ["C", 0.3333, 0.0, 0.1223], ["C", 0.1667, 0.1667, 0.1223], ["C", 0.3333, 0.5, 0.1223], ["C", 0.5, 0.8333, 0.1223], ["C", 0.5, 0.3333, 0.1223], ["C", 0.6667, 0.6667, 0.1223], ["C", 0.8333, 0.0, 0.1223], ["C", 0.6667, 0.1667, 0.1223], ["C", 0.8333, 0.5, 0.1223], ["C", 0.0, 0.8333, 0.1223], ["C", 0.0, 0.3333, 0.1223], ["Si", 0.1667, 0.6667, 0.163], ["Si", 0.3333, 0.0, 0.163], ["Si", 0.1667, 0.1667, 0.163], ["Si", 0.3333, 0.5, 0.163], ["Si", 0.5, 0.8333, 0.163], ["Si", 0.5, 0.3333, 0.163], ["Si", 0.6667, 0.6667, 0.163], ["Si", 0.8333, 0.0, 0.163], ["Si", 0.6667, 0.1667, 0.163], ["Si", 0.8333, 0.5, 0.163], ["Si", 0.0, 0.8333, 0.163], ["Si", 0.0, 0.3333, 0.163], ["C", 1.0, 0.5, 0.1765], ["C", 0.1667, 0.8333, 0.1765], ["C", 0.0, 0.0, 0.1765], ["C", 0.1667, 0.3333, 0.1765], ["C", 0.3333, 0.6667, 0.1765], ["C", 0.3333, 0.1667, 0.1765], ["C", 0.5, 0.5, 0.1765], ["C", 0.6667, 0.8333, 0.1765], ["C", 0.5, 1.0, 0.1765], ["C", 0.6667, 0.3333, 0.1765], ["C", 0.8333, 0.6667, 0.1765], ["C", 0.8333, 0.1667, 0.1765], ["Si", 1.0, 0.5, 0.2173], ["Si", 0.1667, 0.8333, 0.2173], ["Si", 0.0, 0.0, 0.2173], ["Si", 0.1667, 0.3333, 0.2173], ["Si", 0.3333, 0.6667, 0.2173], ["Si", 0.3333, 0.1667, 0.2173], ["Si", 0.5, 0.5, 0.2173], ["Si", 0.6667, 0.8333, 0.2173], ["Si", 0.5, 1.0, 0.2173], ["Si", 0.6667, 0.3333, 0.2173], ["Si", 0.8333, 0.6667, 0.2173], ["Si", 0.8333, 0.1667, 0.2173], ["C", 0.1667, 0.6667, 0.231], ["C", 0.3333, 0.0, 0.231], ["C", 0.1667, 0.1667, 0.231], ["C", 0.3333, 0.5, 0.231], ["C", 0.5, 0.8333, 0.231], ["C", 0.5, 0.3333, 0.231], ["C", 0.6667, 0.6667, 0.231], ["C", 0.8333, 0.0, 0.231], ["C", 0.6667, 0.1667, 0.231], ["C", 0.8333, 0.5, 0.231], ["C", 0.0, 0.8333, 0.231], ["C", 0.0, 0.3333, 0.231], ["H", 0.1667, 0.6667, 0.254], ["H", 0.3333, 0.0, 0.254], ["H", 0.1667, 0.1667, 0.254], ["H", 0.3333, 0.5, 0.254], ["H", 0.5, 0.8333, 0.254], ["H", 0.5, 0.3333, 0.254], ["H", 0.6667, 0.6667, 0.254], ["H", 0.8333, 0.0, 0.254], ["H", 0.6667, 0.1667, 0.254], ["H", 0.8333, 0.5, 0.254], ["H", 0.0, 0.8333, 0.254], ["H", 0.0, 0.3333, 0.254], ["O", 0.0041, 0.8398, 0.6709], ["O", 0.1426, 0.8101, 0.8135], ["Si", 0.3279, 0.6947, 0.6632], ["O", 0.6584, 0.2793, 0.8263], ["Ti", 0.1597, 0.0147, 0.946], ["O", 0.4122, 0.8577, 0.6771], ["O", 0.235, 0.0285, 0.7782], ["Si", 0.9228, 0.3142, 0.7589], ["O", 0.6415, 0.3069, 0.6272], ["O", 0.0904, 0.1301, 0.8088], ["Ti", 0.6732, 0.6978, 0.9414], ["O", 0.3544, 0.3718, 0.6773], ["O", 0.8117, 0.8704, 0.9208], ["O", 0.1899, 0.323, 0.6276], ["Si", 0.5485, 0.3366, 0.8242], ["O", 0.1718, 0.6055, 0.6803], ["O", 0.4765, 0.1576, 0.6735], ["O", 0.1607, 0.117, 0.6676], ["O", 0.154, 0.7825, 0.8699], ["Si", 0.5987, 0.6302, 0.8094], ["Si", 0.7452, 0.6213, 0.7021], ["O", 0.5929, 0.6009, 0.9047], ["O", 0.7794, 0.2683, 0.7793], ["O", 0.3289, 0.4198, 0.9177], ["Si", 0.1434, 0.8516, 0.7801], ["O", 0.4485, 0.81, 0.7843], ["Si", 0.1858, 0.4879, 0.8566], ["O", 0.9817, 0.6666, 0.9162], ["O", 0.8187, 0.9276, 0.7619], ["Si", 0.4941, 0.1639, 0.6393], ["O", 0.1563, 0.861, 0.9656], ["O", 0.3138, 0.6849, 0.6281], ["O", 0.8827, 0.1878, 0.7353], ["O", 0.1821, 0.3698, 0.8331], ["Si", 0.1992, 0.2801, 0.6613], ["O", 0.3928, 0.8618, 0.8376], ["O", 0.2716, 0.7821, 0.9192], ["Si", 0.4316, 0.5784, 0.9041], ["O", 0.5725, 0.7496, 0.8255], ["O", 0.9904, 0.9705, 0.6244], ["Si", 0.2411, 0.1673, 0.793], ["O", 0.1675, 0.9536, 0.91], ["O", 0.6726, 0.8356, 0.9664], ["O", 0.4781, 0.5379, 0.7859], ["Si", 0.1776, 0.3274, 0.9341], ["O", 0.5983, 0.5005, 0.8303], ["Si", 0.0958, 0.9839, 0.6897], ["O", 0.319, 0.1555, 0.9641], ["O", 0.9785, 0.4596, 0.7398], ["Ti", 0.9487, 0.3305, 0.6514], ["O", 0.4974, 0.0235, 0.6261], ["Ti", 0.8349, 0.0077, 0.7265], ["O", 0.7498, 0.6964, 0.7925], ["Si", 0.7436, 0.1963, 0.8114], ["O", 0.8961, 0.6189, 0.702], ["O", 0.8904, 0.2191, 0.8266], ["O", 0.0753, 0.3916, 0.9253], ["Ti", 0.8586, 0.5064, 0.941], ["O", 0.2733, 0.2931, 0.7702], ["O", 0.8472, 0.1469, 0.9632], ["Si", 0.048, 0.2585, 0.8133], ["O", 0.8582, 0.6841, 0.6251], ["O", 0.6532, 0.8078, 0.6281], ["O", 0.6961, 0.3687, 0.9628], ["Si", 0.215, 0.7667, 0.84], ["O", 0.2646, 0.552, 0.7637], ["O", 0.3556, 0.1682, 0.6253], ["O", 0.2281, 0.9705, 0.7035], ["O", 0.1457, 0.8364, 0.6248], ["Si", 0.351, 0.4635, 0.7624], ["O", 0.7503, 0.7001, 0.7328], ["Si", 0.3976, 0.0958, 0.7044], ["O", 0.7088, 0.6906, 0.6741], ["O", 0.4718, 0.7275, 0.9226], ["O", 0.8425, 0.1775, 0.6274], ["O", 0.0725, 0.3028, 0.675], ["O", 0.6667, 0.9358, 0.7057], ["O", 0.8306, 0.3799, 0.9109], ["O", 0.3127, 0.66, 0.9666], ["Si", 0.9991, 0.8317, 0.6367], ["O", 0.0054, 0.4819, 0.6267], ["Si", 0.9424, 0.3266, 0.9027], ["O", 0.0994, 0.1565, 0.9253], ["Si", 0.8281, 0.78, 0.763], ["O", 0.3875, 0.2327, 0.8149], ["O", 0.4089, 0.4777, 0.7299], ["Si", 0.3313, 0.7249, 0.7596], ["O", 0.9879, 0.8021, 0.7657], ["O", 0.4131, 0.7631, 0.7291], ["O", 0.8683, 0.3726, 0.6815], ["O", 0.9888, 0.9979, 0.7123], ["Si", 0.4403, 0.3839, 0.7069], ["Si", 0.5878, 0.6668, 0.6497], ["O", 0.4687, 0.941, 0.9614], ["O", 0.6364, 0.0263, 0.813], ["Si", 0.5, 0.8984, 0.7076], ["Ti", 0.8864, 0.0499, 0.9335], ["O", 0.4496, 0.6464, 0.6685], ["O", 0.9935, 0.993, 0.9664], ["O", 0.3953, 0.228, 0.7208], ["O", 0.3392, 0.5667, 0.874], ["O", 0.0333, 0.4058, 0.8729], ["O", 0.8652, 0.1517, 0.9024], ["O", 0.4905, 0.0357, 0.7207], ["O", 0.8144, 0.6601, 0.963], ["O", 0.53, 0.5265, 0.6279], ["Si", 0.5112, 0.8593, 0.8164], ["Si", 0.3837, 0.7874, 0.943], ["O", 0.1959, 0.3408, 0.9679], ["O", 0.6123, 0.4572, 0.7023], ["O", 0.1782, 0.6025, 0.8344], ["O", 0.0408, 0.318, 0.7813], ["Ti", 0.9962, 0.5252, 0.7021], ["Si", 0.1363, 0.7899, 0.9051], ["O", 0.9914, 0.5155, 0.9655], ["O", 0.2117, 0.7753, 0.7603], ["O", 0.526, 0.5445, 0.9643]]}, "definitions": "The barrier for holes is the channel's valence edge less the insulator's, and that for electrons is the insulator's conduction edge less the channel's. By our own rule, the glass's valence edge passes over one filled level for every 20 anions, which in oxides usually puts it 0.2 to 0.7 eV under the highest, and with nitrogen can put it further. Its conduction edge passes over up to as many empty levels that are spread over fewer than ten atoms.", "run_times": ["r²SCAN and HSE06 on the channel's crystal (8 atoms): 8 s on 16 vCPUs (Intel Xeon).", "melt, quench and vibrations of the glass with PET-MAD, 6 runs (120 atoms): 1,881 to 2,859 s each on 4 vCPUs (AMD EPYC).", "r²SCAN relaxation of the glass in the DFT code, 6 runs (120 atoms): 203 to 392 s each on 16 vCPUs (AMD EPYC).", "levels of the glass in the DFT code, once with HSE06 and twice with dielectric-dependent PBE0, 6 runs (120 atoms): 291 to 526 s each on 16 vCPUs (AMD EPYC, Intel Xeon).", "melt and quench of the insulator on the channel with PET-MAD, 10 runs (285 atoms): 1,170 to 2,251 s each on 16 vCPUs (AMD EPYC).", "r²SCAN relaxation of the stack in the DFT code, 10 runs (381 atoms): 179 to 262 s each on 16 vCPUs (AMD EPYC, Intel Xeon)."]}